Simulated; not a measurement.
{"formula": "NdP", "space_group": "Fm-3m", "property": "surface energy and work function", "of": {"face": "(1 1 1)", "termination": "half a plane of Nd, with P at 1.71 Å beneath it as cut"}, "method": {"name": "r²SCAN on a slab", "program": "our DFT code", "known_error": "In our r²SCAN tests, work functions were 0.2 eV too low on average and up to 0.7 (37 faces of 16 crystals), and five elements' mean surface energies within 21% of measurement; compounds' are untested."}, "notes": ["The surface stress is rough: in our test on one face of a metal, it went from 0.8 to 1.9 N/m with the mesh and the thickness.", "The cut leaves half of one plane on each side, and a face that ends in a whole plane can have very different values.", "The cut breaks 19.9 Nd–P (2.95 Å) bonds per nm², for the two new faces together.", "The slab is bare and stoichiometric. A learned potential (PET-OMat) chose its cut and starting positions, from which r²SCAN relaxed it. A reconstruction may have been missed, and no other thickness was tried.", "The remaining notes are on the crystal's structure and ground state.", "Nd is calculated as trivalent, with its 4f electrons held in the core, so their moment and levels are left out. Its PAW file is pslibrary's, regenerated with an added f projector that was set by agreement with VASP."], "values": {"surface_energy_J_per_m2": 1.75, "work_function_eV": 1.73, "tensile_surface_stress_averaged_over_directions_N_per_m": -0.6, "outer_atoms_move_out_from_slab_middle_A": {"Nd": -0.36}}, "structure": {"cell": {"a": 5.907}, "sites": [["Nd", "4a", 0, 0, 0], ["P", "4b", 0.5, 0.5, 0.5]], "relaxed_in": "r²SCAN", "starting_structure": "a measured one from the Crystallography Open Database", "slab": {"atoms": 20, "thickness_A": 17.1, "surface_cell": {"a": 4.18, "b": 7.23, "gamma": 90.0}}}, "ground_state": {"method": "r²SCAN", "program": "our DFT code", "energy_above_hull_meV_per_atom": 0, "magnetic_order_without_4f_moments": "none"}, "notes_on_the_results": {"notes": ["Another cut of this face gives 1.79 J/m²."]}, "run_times": {"this_property": ["The learned potential PET-OMat, first guess at the structure, which DFT may not use (2 atoms): 9 s on 4 vCPUs (Intel Xeon).", "The learned potential PET-OMat, screening and relaxations of candidate slabs, 3 runs (at most 112 atoms): from 18 s (1 face) to 30 s (7 faces) on 16 vCPUs, summing to 71 s.", "Our DFT code, r²SCAN relaxation in a fixed cell, 5 runs (cell with vacuum): from 9 s (10 atoms, 81 k-points, 4 steps) to 42 s (28 atoms, 35 k-points, 4 steps) on 16 vCPUs (Intel Xeon), summing to 2.2 min.", "Our DFT code, r²SCAN single point, 5 runs: from 19 s (10 atoms, 169 k-points, cell with vacuum) to 59 s (4 atoms, 2,080 k-points) on 4 vCPUs (Intel Xeon), summing to 3.4 min.", "Our DFT code, r²SCAN single point, 4 runs (cell with vacuum): from 14 s (14 atoms, 130 k-points) to 57 s (28 atoms, 70 k-points) on 16 vCPUs (Intel Xeon), summing to 2.7 min.", "Our DFT code, r²SCAN single point with band energies (28 atoms, 70 k-points, bands at 22 k-points, cell with vacuum): 79 s on 16 vCPUs (Intel Xeon).", "Together these used 2.2 vCPU-hours.", "These runs were for 5 cuts of its faces together."]}}